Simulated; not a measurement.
{"title": "Selective deposition: Si₂Cl₆ [hexachlorodisilane] on a layer of the inhibitor SiMe₃(NMe₂) [(dimethylamino)trimethylsilane] on methylated amorphous SiO₂ (a model of SiOCH), with 2.8 Si–CH₃ and 1.4 OH per nm²", "layer": {"each_molecule_binds_by": "SiMe₃(NMe₂) + H* → SiC₃H₉* + C₂H₇N", "molecules_in_the_full_cell": 1, "molecules_per_nm2": 0.7, "note": "The layer is taken as given here, whether or not it would form and last at a process's temperature."}, "notation": "A star marks what is bound to the surface, and an inhibitor's group is written as its formula in square brackets.", "series": [{"series": "Selective deposition: Si₂Cl₆ [hexachlorodisilane] on a layer of SiMe₃(NMe₂) [(dimethylamino)trimethylsilane] on each surface", "what_changes": "the surface"}, {"series": "Selective deposition: each precursor on a layer of SiMe₃(NMe₂) [(dimethylamino)trimethylsilane] on methylated amorphous SiO₂ (a model of SiOCH), with 2.8 Si–CH₃ and 1.4 OH per nm²", "what_changes": "the precursor"}, {"series": "Selective deposition: Si₂Cl₆ [hexachlorodisilane] on a layer of each inhibitor on methylated amorphous SiO₂ (a model of SiOCH), with 2.8 Si–CH₃ and 1.4 OH per nm²", "what_changes": "the inhibitor"}], "method": {"slab": "The slab was cut from a glass that the learned potential PET-MAD-S 1.6 quenched from the melt, and that r²SCAN+rVV10 relaxed to zero stress. Its lower part is held, and the cut bonds there are capped with H or OH. That potential chose which silanols to condense, and CH₃ then took the place of four of the six OH that were left. One OH lies in the open, and the other is sheltered, on a Si that also bears a CH₃. r²SCAN+rVV10 relaxed that, and found none of a learned potential's annealed forms lower. Learned potentials proposed the layer's packing. For this record DFT relaxed all but the 34 held atoms of the slab's 121 (Si₃₀C₇H₂₈O₅₆), in a periodic cell of 12.05 by 12.04 Å at 91° (1.45 nm²) that is 30 Å high.", "dft": "Plane-wave PAW DFT, with a cutoff of 540 eV (around which the plane waves fade out), the Γ point alone, Gaussian smearing of 0.01 eV and a dipole correction. Each gas is one molecule in a box, at the same cutoff. Structures were converged on r²SCAN+rVV10's own forces, to 0.05 eV/Å, or at worst 0.1, unless a doubt says otherwise, by our optimiser, in which a learned potential only chooses the next point. Each energy is then a single point with a search for lower electronic states, magnetic ones included. The values in HSE06-D3(BJ), optB88-vdW, rev-vdW-DF2 and ωB97M-V are such single points on r²SCAN+rVV10's structures, and not those methods' own minima or saddles.", "search": "The structures were proposed by the potential PET-MAD (PET-MAD-S 1.6, learned from r²SCAN without spin), with D3(BJ) added. For binding, the whole precursor was dropped on the layer from up to 32 starts, and the lowest were briefly annealed with the layer. A reaction's own start counts as bound too, unless the potential's way in to it has a hump that would hinder it. A lower start behind such a hump is noted, or listed as a reaction if it binds by over 1.8 eV. Each search's energies count from the lowest, in DFT, of a few forms of the layer alone, among them any lower one that it had itself made. These reactions were searched, unless a note says otherwise: the sort that is fastest on the clean face and up to two others, at the roomiest places that the layer leaves, and the likeliest of a few sorts of attack on the inhibitor. For each, the precursor was lowered into the layer from up to 32 starts, held with its bonds half made, and annealed. The lowest structures were climbed to saddles, or scanned along those bonds. Where the top was low, the precursor was also drawn back out by stages, to look for a higher point on its way in. DFT then converged the best path's top and its products, but didn't follow the path between them. A saddle has a negative curvature in DFT along the reacting bonds, and may have soft unstable motions besides. Where none was reached, the top is a structure that springs held, without the springs' energy, which can lie above or below the true saddle. Where the way in has a top too, the values are for the one whose free energy at 500 K is estimated to be higher, and each rate takes whichever is higher by its own method and temperature. A second learned potential also annealed some of the best structures, and its structure is used where DFT found that clearly lower. A lower pose or path, or another reaction altogether, may exist.", "states": "All of these are r²SCAN+rVV10's, unless a key names another method. An atom's number is its place in the cell, and a bonded neighbour is any atom within about 1.3 times the sum of the covalent radii, which at a saddle can be a mere contact. Energies count from the surface before the step, with any arriving gas far away. A slab's gap and edges are those of the whole thin slab at its k-points, surface states and underside included, so they aren't the material's own. The dipole is the whole cell's, and is positive where its positive end is on top. The room above a site is the mean distance to the inhibitors' nearest heavy atom from points 1.5, 3 and 4.5 Å above it, each counted up to 6 Å. Positions are those of the precursor and the atoms that hold it, with the vacuum along +z.", "rates": "Rates are by transition-state theory, from each named method's energies on r²SCAN+rVV10's structures, with a value for each temperature. The spread is the range of the methods' logarithms. rev-vdW-DF2 and optB88-vdW are close kin, so their agreement shows little. Gases are ideal, with their translation, rigid rotation, symmetry number and spin. Calculated vibrations are r²SCAN+rVV10's harmonic ones, of the whole molecule and of the surface's light atoms that it engages. A small imaginary one counts as real, and any under 50 cm⁻¹ is raised to that. Vibrations from the clean face are r²SCAN+rVV10's harmonic ones for the same sort of state without the inhibitor, so they leave out any entropy that crowding takes. Estimated vibrations come from a rule of ours, which turns a gas's rigid motions into soft vibrations and is fitted to calculated ones, so their prefactors are only typical ones. On 919 calculated states, most of them outside that fit, it misses the free energy's thermal part by 12% on average (about 13-fold in a rate at 280 °C), and by far more with bulky ligands, so it's shifted to match a like calculated state where there is one. Every site is taken to cover 0.2 nm², to match the calculated one, to ignore its neighbours and to trap each molecule that strikes it while it's empty. Desorption follows from that by detailed balance. “At once” marks a constant over kT/h, about 10¹³ s⁻¹, where this theory fails and no spread is given. A reaction's rate is how fast an unreacted site is converted for good, if that were its only reaction. A product can fall back until its by-product leaves, or until a further step uses it up, which is assumed to take a second. Only the time that a site spends unreacted is counted, so a rate can exceed that step's. The rate includes the wait for a molecule, so it can't exceed the collisions, and methods that all reach that limit may still differ on the barrier. Tunnelling, other conformers and a weakly bound molecule's free gliding are left out, so the spread isn't the whole error. These are single steps on an ideal face, and not rates of growth."}, "known_errors": ["This method's transition states missed our check against measurements: r²SCAN+rVV10 put 18 of 19, mostly of small molecules on silicon and metals, lower against the gas than experiments do, and was off by 0.38 eV on average (76% of their mean size, or 3.7 decades in a rate at 250 °C), and rev-vdW-DF2 by 0.30 eV (59%). A second check judged r²SCAN+rVV10's mean errors by pass marks that we fixed beforehand. Its measurements are mostly of small molecules, and its desorptions mostly of weakly bound ones, near 200 K. The 55 free-energy barriers to desorption from metals were 22% off, mostly too high, which passes, but is no better than guessing one value for all (rev-vdW-DF2 was 30% off, mostly too low, and misses). Without Au and Ag r²SCAN+rVV10's error is 32%, which would miss. The 31 on bare oxides and graphite were 18% off, which passes (rev-vdW-DF2 was 29% off, and misses). The 20 prefactors of desorption were 1.5 decades off, mostly too high, which only just passes, but is no better than guessing one value for all. The 16 free-energy barriers to a first reaction on metals were 26% off, mostly too low, which misses (rev-vdW-DF2 was 26% off, mostly too low, and misses). The 14 free-energy barriers to a layer's decomposition on metals were 51% off, mostly too high, which misses, and is no better than guessing one value for all (rev-vdW-DF2 was 50% off, and misses). The worst was four times too high, in a perfect layer that left its fragments no free site, and 3 more layers gave no value. The 10 chances that a precursor reacts at a collision were 4.2 decades off, too high in 8, which misses, and is no better than guessing one value for all (rev-vdW-DF2 was 4.0 decades off, too high in 8, and misses). About half of those references are our estimates from the dose that saturates a face, whereas the calculation is for its best site. The 12 chances that H₂ or CH₄ reacts at a collision with a metal were 1.6 decades off, too high in 12, which passes (rev-vdW-DF2 was 1.0 decades off, too high in 10, and passes). The 43 full layers' densities were 27% off, which misses. On metals the outcome was right for 42 of 43 molecules that react on heating, and 18 of 27 that leave whole, which misses. Another 5 of its slowest cases hadn't ended. No rate was checked for a precursor of Mo, Ru or Hf, on a native oxide, or for any precursor on a layer.", "The layer is one packing in a small periodic cell, on an ideal slab, and a missing molecule repeats in every cell. A real layer has a range of gaps, and boundaries and dirt, and can spread aside to make room. A co-reactant can also change it, as by hydrolysing a silane's remaining ligands. So these numbers don't say whether a real film grows. No barrier in a layer has been checked against a measurement.", "Forty cases on layers were searched again, from another seed and with twice the effort. In r²SCAN+rVV10, 76 bound states moved by 0.06 eV on average (5% of the binding), and three were lower by 0.2 to 0.9 eV. 126 reactions' tops moved by 0.15 eV (13% of their mean distance from the gas's level): 12 were lower by 0.2 to 1.3 eV, and 14 higher by 0.2 to 1.0. So the fastest rate at 250 °C moved over a hundredfold on 17 of 75 faces. Both searches share their potentials and their rules for sites, and can miss the same path.", "Outside the rates, energies are electronic ones, extrapolated to no smearing, with no zero-point, thermal or entropy terms and no spin–orbit coupling. They hold for this slab and coverage, and the slab's size wasn't varied for this case.", "These are calculated steps on ideal slabs, and no forecast of whether or where a film grows, even where the methods agree. A rule that we built on such steps called 22 of 50 published cases of selective deposition rightly (44%), where always saying “no selectivity” gets 25.", "The SiOCH slab may not be in its lowest form. "], "doubts": ["This is one patch of 1.5 nm² of one glass, whose sites differ from each other and from other patches'. It has strained small rings, and hollows about 5 Å deep. Its methyls are all on top, where a real low-k film also has them inside, and often pores."], "on_the_full_layer": {"the_layer_alone": {"room_above_the_roomiest_site_Å": 6.0, "gap_eV": {"r²SCAN+rVV10": 5.81, "HSE06-D3(BJ)": 6.68}, "band_edges_from_the_vacuum_eV": {"r²SCAN+rVV10": {"highest_filled": -7.05, "lowest_empty": -1.24}, "HSE06-D3(BJ)": {"highest_filled": -7.72, "lowest_empty": -1.04}}, "dipole_e_Å": 0.0}, "binding": {"value": {"quantity": "adsorption energy of the whole precursor, which is negative where it binds", "eV": {"r²SCAN+rVV10": -0.5, "HSE06-D3(BJ)": -0.68, "optB88-vdW": -0.72, "rev-vdW-DF2": -0.46, "ωB97M-V": -0.58}, "agreement": "The slab's 5 methods with dispersion agree on the sign, and span 0.26 eV, or 52% of r²SCAN+rVV10's value."}, "held_by": "no bond or hydrogen bond, going by distances", "shortest_distances_Å": {"its Cl to the face's H": 2.78}, "height_of_its_Si_above_the_undisturbed_layer's_highest_heavy_atom_Å": 1.1, "bader_charge_of_the_bound_molecule_e": 0.01}, "reactions": [{"sort": "exchange of its Cl with the face's O–H", "equation": "O–H* + Si₂Cl₆ → O–Si(SiCl₃)Cl₂* + HCl", "outcome": "DFT converged a saddle, which in the learned potential leads from the whole precursor to the products. On the way in between the inhibitors, the potential found no hump that lay above both its own top of the reaction and a level 1.1 eV under the gas.", "values": [{"quantity": "energy of the saddle, from the layer and the gas apart", "eV": {"r²SCAN+rVV10": 0.89, "HSE06-D3(BJ)": 0.79, "optB88-vdW": 0.7, "rev-vdW-DF2": 0.92, "ωB97M-V": 0.82}, "agreement": "The slab's 5 methods with dispersion agree on the sign, and span 0.22 eV, or 25% of r²SCAN+rVV10's value."}, {"quantity": "barrier, from the bound precursor to the saddle", "eV": {"r²SCAN+rVV10": 1.4, "HSE06-D3(BJ)": 1.47, "optB88-vdW": 1.42, "rev-vdW-DF2": 1.39, "ωB97M-V": 1.4}, "agreement": "The slab's 5 methods with dispersion span 0.08 eV, or 6% of r²SCAN+rVV10's value."}, {"quantity": "that top less the same reaction's on the clean face, each from its own reactants apart, in its own cell and at its own best site, which needn't be the same one", "eV": {"r²SCAN+rVV10": 0.6, "HSE06-D3(BJ)": 0.61, "optB88-vdW": 0.55, "rev-vdW-DF2": 0.58, "ωB97M-V": 0.53}, "agreement": "The slab's 5 methods with dispersion agree on the sign, and span 0.08 eV, or 13% of r²SCAN+rVV10's value."}, {"quantity": "reaction energy with all the products on the surface, from the layer and the gas apart", "eV": {"r²SCAN+rVV10": -0.31, "HSE06-D3(BJ)": -0.44, "optB88-vdW": -0.58, "rev-vdW-DF2": -0.22, "ωB97M-V": -0.45}, "agreement": "The slab's 5 methods with dispersion agree on the sign, and span 0.36 eV, or 116% of r²SCAN+rVV10's value."}, {"quantity": "reaction energy with its last product in the gas, from the layer and the gas apart", "eV": {"r²SCAN+rVV10": 0.04, "HSE06-D3(BJ)": -0.12, "optB88-vdW": -0.2, "rev-vdW-DF2": 0.1, "ωB97M-V": -0.13}, "agreement": "The slab's 5 methods with dispersion disagree on the sign, and span 0.30 eV, about a value near zero."}], "states": [{"state": "the reaction's top", "energy_eV": 0.89, "lengths_Å": {"H108–Cl129": 1.79, "Si122–O107": 1.78, "O107–H108": 1.05, "Si122–Cl129": 2.59}, "height_of_its_Si_above_the_undisturbed_layer's_highest_heavy_atom_Å": -0.8, "bonded_neighbours_Å": {"O107": "H108 1.05, Si72 1.73, Si122 1.78", "H108": "O107 1.05", "Si122": "O107 1.78, Cl128 2.03, Cl127 2.09, Cl129 2.59, Si124 2.36", "Cl129": "Si122 2.59"}, "bader_charges_e": {"O107": -1.57, "H108": 0.63, "Si122": 2.21, "Cl129": -0.67}, "gap_eV": {"r²SCAN+rVV10": 5.06, "HSE06-D3(BJ)": 5.83}, "dipole_e_Å": -0.5}, {"state": "the products on the surface", "energy_eV": -0.31, "lengths_Å": {"H108–Cl129": 1.3, "Si122–O107": 1.61, "O107–H108": 3.53, "Si122–Cl129": 4.45}, "height_of_its_Si_above_the_undisturbed_layer's_highest_heavy_atom_Å": -0.9, "bonded_neighbours_Å": {"O107": "Si122 1.61, Si72 1.64", "H108": "Cl129 1.30", "Si122": "O107 1.61, Cl128 2.04, Cl127 2.05, Si124 2.33", "Cl129": "H108 1.30"}, "bader_charges_e": {"O107": -1.68, "H108": 0.36, "Si122": 2.43, "Cl129": -0.37}, "gap_eV": {"r²SCAN+rVV10": 5.73, "HSE06-D3(BJ)": 6.64}, "dipole_e_Å": -0.19}, {"state": "the surface without what leaves", "energy_eV": 0.04, "lengths_Å": {"Si122–O107": 1.6}, "height_of_its_Si_above_the_undisturbed_layer's_highest_heavy_atom_Å": -1.2, "bonded_neighbours_Å": {"O107": "Si122 1.60, Si72 1.64", "Si122": "O107 1.60, Cl128 2.04, Cl127 2.04, Si124 2.36"}, "bader_charges_e": {"O107": -1.68, "Si122": 2.46}, "gap_eV": {"r²SCAN+rVV10": 5.51, "HSE06-D3(BJ)": 6.43}, "dipole_e_Å": -0.09}], "positions_Å": {"the reaction's top": "Si72 8.74 6.76 14.64; O107 7.49 6.59 15.82; H108 6.55 6.17 15.62; Si122 7.25 6.87 17.56; Cl123 4.75 7.06 20.03; Si124 5.67 8.23 18.64; Cl125 6.62 9.75 19.63; Cl126 4.27 9.09 17.46; Cl127 9.02 7.97 17.80; Cl128 7.66 5.23 18.69; Cl129 5.09 5.82 16.59"}}, {"sort": "an attack across the Si–O bond that anchors the inhibitor", "equation": "O–[C₃H₉Si]* + Si₂Cl₆ → O–Si(SiCl₃)Cl₂* + [C₃H₉Si]Cl"}], "not_searched": ["The clean face's reaction O–H* + Si₂Cl₆ → O–SiCl₃* + SiHCl₃ wasn't searched here."], "rates": {"celsius": [250, 400, 550], "gas_pressure_Pa": 10, "log10_collisions_with_a_site_per_second": [4.1, 4.1, 4.0], "the_whole_molecule": {"vibrations": "estimated", "entropy_of_adsorption_J_per_mol_K_at_400_C_and_1_bar": -172, "desorption": {"log10_rate_constant_per_second": {"r²SCAN+rVV10": ["at once", "at once", "at once"], "rev-vdW-DF2": ["at once", "at once", "at once"], "optB88-vdW": [11.3, 12.6, "at once"], "HSE06-D3(BJ)": [11.7, 12.9, "at once"], "ωB97M-V": [12.7, "at once", "at once"]}}, "log10_share_of_sites_taken_if_it_did_not_react": {"r²SCAN+rVV10": [-9.2, -10.1, -10.6], "rev-vdW-DF2": [-9.6, -10.4, -10.9], "optB88-vdW": [-7.1, -8.5, -9.3], "HSE06-D3(BJ)": [-7.6, -8.8, -9.5], "ωB97M-V": [-8.5, -9.5, -10.2], "spread": [2.5, 1.9, 1.6]}}, "reactions": [{"equation": "O–H* + Si₂Cl₆ → O–Si(SiCl₃)Cl₂* + HCl", "vibrations": "calculated and from the clean face and estimated", "over_its_transition_state_from_the_bound_molecule": {"log10_prefactor_per_second_at_400_C": 11.6, "arrhenius_activation_energy_eV_at_400_C": {"r²SCAN+rVV10": 1.32, "rev-vdW-DF2": 1.31, "optB88-vdW": 1.35, "HSE06-D3(BJ)": 1.4, "ωB97M-V": 1.33}, "log10_rate_constant_per_second": {"r²SCAN+rVV10": [-1.2, 1.6, 3.5], "rev-vdW-DF2": [-1.1, 1.7, 3.5], "optB88-vdW": [-1.4, 1.5, 3.3], "HSE06-D3(BJ)": [-1.9, 1.1, 3.0], "ωB97M-V": [-1.2, 1.6, 3.4], "spread": [0.8, 0.6, 0.5]}}, "log10_reverse_rate_constant_per_second": {"r²SCAN+rVV10": [-0.2, 2.4, 4.0], "rev-vdW-DF2": [0.3, 2.8, 4.3], "optB88-vdW": [-1.0, 1.8, 3.5], "HSE06-D3(BJ)": [-0.5, 2.1, 3.8], "ωB97M-V": [-0.9, 1.8, 3.5], "spread": [1.3, 1.0, 0.8]}, "desorption_of_its_by_product": {"log10_prefactor_per_second_at_400_C": 14.4, "arrhenius_activation_energy_eV_at_400_C": {"r²SCAN+rVV10": 0.24, "rev-vdW-DF2": 0.22, "optB88-vdW": 0.27, "HSE06-D3(BJ)": 0.21, "ωB97M-V": 0.21}, "log10_rate_constant_per_second": {"r²SCAN+rVV10": [12.1, 12.6, 12.9], "rev-vdW-DF2": [12.3, 12.8, 13.1], "optB88-vdW": [11.8, 12.4, 12.7], "HSE06-D3(BJ)": [12.4, 12.8, 13.1], "ωB97M-V": [12.4, 12.9, 13.1], "spread": [0.6, 0.5, 0.4]}}, "log10_chance_that_a_colliding_molecule_reacts_before_it_leaves": {"r²SCAN+rVV10": [-14.6, -12.5, -11.2], "rev-vdW-DF2": [-14.9, -12.8, -11.4], "optB88-vdW": [-12.7, -11.1, -10.0], "HSE06-D3(BJ)": [-13.6, -11.8, -10.6], "ωB97M-V": [-13.9, -12.0, -10.8], "spread": [2.2, 1.7, 1.4]}, "log10_rate_per_site_per_second_if_it_were_the_only_reaction": {"r²SCAN+rVV10": [-10.4, -8.4, -7.2], "rev-vdW-DF2": [-10.7, -8.7, -7.3], "optB88-vdW": [-8.5, -7.0, -6.0], "HSE06-D3(BJ)": [-9.5, -7.7, -6.6], "ωB97M-V": [-9.8, -7.9, -6.7], "spread": [2.2, 1.7, 1.3]}}, {"equation": "O–[C₃H₉Si]* + Si₂Cl₆ → O–Si(SiCl₃)Cl₂* + [C₃H₉Si]Cl, where the inhibitor's group is in square brackets", "vibrations": "estimated", "over_its_transition_state_from_the_bound_molecule": {"log10_prefactor_per_second_at_400_C": 11.6, "log10_rate_constant_per_second": {"r²SCAN+rVV10": [-11.4, -6.3, -3.0], "rev-vdW-DF2": [-10.9, -5.9, -2.7], "optB88-vdW": [-11.2, -6.1, -2.9], "HSE06-D3(BJ)": [-12.5, -7.2, -3.7], "ωB97M-V": [-10.3, -5.4, -2.3], "spread": [2.2, 1.8, 1.4]}}, "log10_rate_per_site_per_second_if_it_were_the_only_reaction": {"r²SCAN+rVV10": [-20.6, -16.4, -13.6], "rev-vdW-DF2": [-20.5, -16.3, -13.6], "optB88-vdW": [-18.3, -14.6, -12.2], "HSE06-D3(BJ)": [-20.1, -16.0, -13.3], "ωB97M-V": [-18.8, -14.9, -12.5], "spread": [2.3, 1.8, 1.4]}}]}}, "run_times": ["annealing of the layer with the learned potential PET-MAD and D3(BJ) (121 atoms): 353 s on 16 vCPUs (AMD EPYC).", "search for the precursor's poses on the layer with the learned potential PET-MAD and D3(BJ) (129 atoms): 731 s on 16 vCPUs (AMD EPYC).", "search for the precursor's reaction in the layer with the learned potential PET-MAD and D3(BJ), 2 runs (129 atoms): 2,995 to 3,491 s each on 16 vCPUs (AMD EPYC).", "r²SCAN+rVV10 relaxation of a molecule in the DFT code, with the learned potential PET-MAD choosing the steps, 3 runs (2 to 14 atoms): 15 to 33 s each on 8 vCPUs (AMD EPYC, Intel Xeon).", "r²SCAN+rVV10 single point of a molecule in the DFT code, with a search for lower electronic states, 3 runs (2 to 14 atoms): 16 to 100 s each on 8 vCPUs (AMD EPYC, Intel Xeon).", "r²SCAN+rVV10 relaxation, with the learned potential PET-MAD choosing the steps, 9 runs (115 to 129 atoms): 27 to 206 s each on 16 vCPUs (AMD EPYC, Intel Xeon).", "anneals by molecular dynamics, and relaxations with a learned potential, and not DFT, 3 runs (129 atoms): 119 to 145 s each on one shared H100.", "r²SCAN+rVV10 single point, with a search for lower electronic states, 8 runs (115 to 129 atoms): 49 to 224 s each on 16 vCPUs (AMD EPYC, Intel Xeon).", "r²SCAN+rVV10 search for a saddle in the DFT code, with the learned potential PET-MAD choosing the steps, 3 runs (129 atoms): 62 to 366 s each on 16 vCPUs (AMD EPYC, Intel Xeon).", "rev-vdW-DF2 single point, with a search for lower electronic states (121 atoms): 50 s on 16 vCPUs (AMD EPYC).", "optB88-vdW single point, with a search for lower electronic states (121 atoms): 70 s on 16 vCPUs (AMD EPYC).", "HSE06-D3(BJ) single point, with a search for lower electronic states (121 atoms): 13 s on one H200.", "ωB97M-V single point, with a search for lower electronic states (121 atoms): 31 s on one H200.", "rev-vdW-DF2 single point of a molecule in the DFT code, with a search for lower electronic states, 3 runs (2 to 14 atoms): 15 to 38 s each on 8 vCPUs (AMD EPYC, Intel Xeon).", "optB88-vdW single point of a molecule in the DFT code, with a search for lower electronic states, 3 runs (2 to 14 atoms): 11 to 40 s each on 8 vCPUs (AMD EPYC, Intel Xeon).", "HSE06-D3(BJ) single point of a molecule in the DFT code, with a search for lower electronic states (8 atoms): 50 s on 16 vCPUs (Intel Xeon).", "ωB97M-V single point of a molecule in the DFT code, with a search for lower electronic states (8 atoms): 168 s on 16 vCPUs (Intel Xeon).", "HSE06-D3(BJ) single point of a molecule in the DFT code, with a search for lower electronic states, 2 runs (2 to 14 atoms): 14 to 30 s each on 8 vCPUs (AMD EPYC).", "ωB97M-V single point of a molecule in the DFT code, with a search for lower electronic states, 2 runs (2 to 14 atoms): 35 to 72 s each on 8 vCPUs (AMD EPYC).", "rev-vdW-DF2 single points on 7 structures in the DFT code, with a search for lower electronic states (129 atoms): 411 s on 16 vCPUs (AMD EPYC).", "optB88-vdW single points on 7 structures in the DFT code, with a search for lower electronic states (129 atoms): 343 s on 16 vCPUs (AMD EPYC).", "HSE06-D3(BJ) single points on 7 structures in the DFT code, with a search for lower electronic states (129 atoms): 3,709 s on 16 vCPUs (Intel Xeon).", "ωB97M-V single points on 7 structures in the DFT code, with a search for lower electronic states (129 atoms): 4,345 s on 16 vCPUs (AMD EPYC).", "r²SCAN+rVV10 force constants by finite differences in the DFT code, 2 runs (121 to 129 atoms): 110 to 900 s each on 16 vCPUs (AMD EPYC).", "r²SCAN+rVV10 force constants by finite differences in the DFT code (8 atoms): 357 s on 8 vCPUs (Intel Xeon)."]}